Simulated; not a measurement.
{"formula": "Rb2NiWS4", "space_group": "Fddd", "property": "electric field gradients and quadrupole couplings", "method": {"name": "r²SCAN+rVV10", "program": "our DFT code", "known_error": "In our tests on 74 crystals, 83 quadrupole couplings of various elements lay typically 10% from the measured ones, and within 25% four times in five, though small ones can be far off."}, "notes": ["The gradients are for atoms at rest. Vzz is the tensor's principal value of largest size. A coupling is the size of eQVzz/h, for the isotope's tabulated quadrupole moment Q (Stone, IAEA, INDC(NDS)-0833, 2021).", "Spin–orbit coupling is left out, which can move the gradients at and beside W. In our tests it moved some heavy elements' by next to nothing, and Bi's in Bi₂Se₃ by over half.", "The gradient at Ni is less sure than the known error says. In our repeats of gradients over 0.3 × 10²¹ V/m² that passed our other checks, our DFT code's and VASP's sizes differed by over a quarter at 17 of 48 sites of Ni and 12 of 44 of Ir, against 4% of all others.", "We haven't compared a gradient at W with measurement, so the known error doesn't cover it."], "caution": "The crystal's structure or ground state is in some doubt; see the notes after the results.", "values": {"sites": {"Rb": {"Vzz_1e21_V_per_m2": -2.57, "asymmetry": 0.52, "Vzz_axis": "towards a neighbouring S", "isotope": "87Rb", "quadrupole_coupling_size_MHz": 8.29, "highest_NQR_line_MHz": 4.33}, "Ni": {"Vzz_1e21_V_per_m2": -2.86, "asymmetry": 0.05, "isotope": "61Ni", "quadrupole_coupling_size_MHz": 11.2, "highest_NQR_line_MHz": 5.61}, "W": {"Vzz_1e21_V_per_m2": -31.2, "asymmetry": 0.13}, "S": {"Vzz_1e21_V_per_m2": -3.01, "asymmetry": 0.52, "isotope": "33S", "quadrupole_coupling_size_MHz": 5.05, "highest_NQR_line_MHz": 2.64}}}, "structure": {"origin_choice": 2, "cell": {"a": 5.319, "b": 13.351, "c": 23.355}, "sites": [["Rb", "16g", 0.125, 0.125, 0.3016], ["Ni", "8a", 0.125, 0.125, 0.125], ["W", "8b", 0.125, 0.125, 0.625], ["S", "32h", 0.1246, 0.2784, 0.8214]], "relaxed_in": "r²SCAN+rVV10", "starting_structure": "a calculated one from the Alexandria database"}, "ground_state": {"method": "r²SCAN+rVV10", "program": "our DFT code", "energy_above_hull_meV_per_atom": 0, "magnetic_order": "none"}, "notes_on_the_results": {"notes": ["The remaining notes are on the crystal's structure and ground state.", "At its size, the gap in r²SCAN+rVV10 is typically 20 to 40% too narrow, by our tests, and can be under half the real one."]}, "run_times": {"this_property": ["Our DFT code, r²SCAN+rVV10 single point with electric field gradients (16 atoms, 160 k-points): 26 s on 16 vCPUs (Intel Xeon)."]}}